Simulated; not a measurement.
{"formula": "Ti2Ni2GaBi", "space_group": "I-42d", "property": "band gap under pressure", "method": {"name": "r²SCAN, from cells of slightly less and more volume with the shape and atoms relaxed, at 0 K", "program": "dft", "known_error": "In our tests of r²SCAN on nine mostly stiff crystals without moments, the gap's dE/d ln V was on average 1.0 eV from the measured one and its dE/dP 7 meV per GPa, though a soft crystal's error per GPa can be many times that."}, "notes": ["The slopes leave out spin–orbit coupling, which can change them.", "The remaining notes are on the crystal's structure and ground state.", "Without spin–orbit coupling, the gap in r²SCAN of a compound of Pb, Bi or Po can be far wider than the real one, as it is in PbTe and Bi₂Te₃."], "caution": "Some of these results are doubtful; see the notes after them.", "values": {"gap_slope_with_pressure_meV_per_GPa": 4.6, "gap_slope_with_log_volume_eV": -0.6, "least_direct_gap_slope_with_log_volume_eV": -0.6, "hydrostatic_bulk_modulus_GPa": 131}, "structure": {"cell": {"a": 5.861, "c": 11.673}, "sites": [["Ti", "8c", 0, 0, 0.24], ["Ni", "8d", 0.2344, 0.25, 0.125], ["Ga", "4a", 0, 0, 0], ["Bi", "4b", 0, 0, 0.5]], "relaxed_in": "r²SCAN", "starting_structure": "a calculated one from the Open Quantum Materials Database"}, "ground_state": {"method": "r²SCAN", "program": "dft", "energy_above_hull_meV_per_atom": 0, "band_gap_eV": 0.54, "band_gap_with_spin_orbit_eV": 0.53, "magnetic_order": "none"}, "notes_on_the_results": {"notes": ["With 2% less and more volume (steps of 0.02 in ln V), and the shape and atoms relaxed, the pressure changes by +2.73 and −2.50 GPa, which is a bulk modulus of 131 GPa. Each 1% of volume changes a by 0.33% and c by 0.35%.", "The r²SCAN gap changes by +12 meV when squeezed and by −12 meV when stretched, so dE/d ln V is −0.60 eV and dE/dP is 4.6 meV per GPa.", "The gap stays direct, so the least direct gap has nearly the same slope.", "A slope of under 1 eV in the volume is within the method's error, so even its sign is unsure."]}, "run_times": {"this_property": ["r²SCAN relaxation in a fixed cell, 5 runs (12 atoms, 200 k-points): from 8 s (1 step) to 19 s (4 steps) on 16 vCPUs (AMD EPYC), summing to 63 s.", "r²SCAN single point with band energies, 3 runs (12 atoms, 147 k-points, bands at 37 k-points): 19 to 21 s each on 4 vCPUs (AMD EPYC), summing to 61 s.", "Together these used 21 vCPU-minutes."]}}